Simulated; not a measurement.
{"film": "amorphous In–Ga–Zn oxide (In:Ga:Zn = 1:2:1)", "defect": "one added H", "method": "Plane-wave PAW DFT in VASP 6.6.1, with the potentials In_d, Ga_d_GW, Zn, O and H, at 450 eV, in a periodic amorphous cell of about 72 metal atoms, made self-consistent at the one k-point (¼, ¼, ¼). Each run begins with a rough one in PBEsol, which in a charged cell gives a BRMIX warning, as it starts from neutral atoms. Every run is a single point at a structure that r²SCAN relaxed in our DFT code, in a cell that a learned potential had quenched. A defect's structure is a minimum from a search about one site. It needn't be the lowest there, nor its charge the stable one. The cell has one defect for about 100 O, and a uniform background cancels any charge. Its O are matched to the perfect film's by the least movement, which also names any vacant site, and a distance from the defect is from the nearest of that site and its H. r²SCAN and LAK are meta-GGAs, and HSE06 is a screened hybrid. A shift is a core electron's binding energy, as XPS sees it, less its element's mean in the perfect cell. An initial-state shift has no hole, and is that of the depth of r²SCAN's 1s level, for the metals too. A shift with the hole comes from the cost in total energy of taking an electron from one atom's O 1s, In 3d, Ga 2p or Zn 2p shell and out of the cell, while the valence electrons relax, without spin, and the atoms and the other core electrons are held. That cost less the 1s level's depth is set against its mean over eight O, or two atoms of that metal, drawn at random from the perfect cell, and the difference is added to the initial-state shift. A defect's cell is aligned with the perfect one on the levels of the half of the atoms that lie furthest from the defect. The atoms described are any hydroxyl's O, the nearest metal to any H on metal and, where electrons are trapped, the nearby metal or pair of metals whose spheres gain most s electrons in r²SCAN. Beside an H, those must also match the metals that hold the electrons in our DFT code. If that leaves no O or no metal, the most changed one is added, which is that within 4 Å whose 1s level the defect moves most, up or down. In, Ga and Zn count as bonded to O within 2.65, 2.35 and 2.5 Å, and to H within 2.45, 2.2 and 2.25, and H to O within 1.3.", "film's_making": "The film is modelled by 8 cubic, periodic and stoichiometric cells of 171 atoms, with no surface and no hydrogen of their own. A learned potential cooled each from a melt, at 10 K/ps from 1,900 to 700 K, at no pressure. r²SCAN relaxed the cells to zero pressure, though a cube keeps a shear stress of about 1 GPa, and aged them: it put a vacancy (neutral, and +2) or a proton at each O, or a hydride beside each metal atom, relaxed, undid that and relaxed again, and kept any form that was over 0.04 eV lower with no O–O or metal–metal bond. A wider search can still find lower ones. A sputtered or ALD film isn't made so, and its structure may differ.", "known_errors": "An initial-state shift can have the wrong sign beside a defect: in our first 450 or so defects, r²SCAN's hole added 0.4 to 1.0 eV at a hydroxyl, and took 0.3 to 1.0 eV from a metal with trapped electrons, 0.2 ± 0.1 from a hydride's metal and 0.1 ± 0.2 from an O beside a vacancy. Beside a charged defect that was alone, with no free carriers, the shifts would be roughly 0.2 eV higher for each positive charge and lower for each negative one, which can be 100% of them, and that isn't added. The few drawn atoms leave the zero of the shifts with a hole unsure by about 0.04 eV, or 8% of a shift of 0.5 eV. In five defects' cells, a cutoff of 600 eV or four k-points moved r²SCAN's shifts by at most 0.01 eV, or 2% of their mean size. Between gases, such shifts were within about 5% of those of PySCF with all electrons, though each metal had only two or three gases. No larger cell was tried, and no second code has repeated a film.", "lab_check": "Against hydroxyls' measured O 1s shifts in eight crystalline hydroxides and oxyhydroxides, r²SCAN's were 14% (0.16 eV) off on average, mostly too small, which passes our bar of 25%. LAK's and HSE06's were 12% off. In amorphous InGaZnO₄, ZnGa₂O₄ and ZnAl₂O₄, seven separations of O 1s from a metal's line, less the same in that metal's own oxide, were 92% (0.23 eV) off in r²SCAN, which misses that bar, though the sources themselves scatter by 0.1 to 0.3 eV. The shifts of metal–metal bonds in GaSe and InSe had the right sign and were 33% too small, but are too few for a test. No shift at a vacancy or a hydride was checked.", "series": "XPS shifts: added H atoms in amorphous In–Ga–Zn oxide (In:Ga:Zn = 1:2:1)", "cell": {"name": "cell 7, site 159", "atoms_with_no_defect": "In18 Ga36 Zn18 O99", "side_Å": 12.81, "film's_density_g/cm³": 5.66}, "charge": "−1", "hydrogen_is": "H on metal", "atoms_within_4_Å_of_the_defect_or_described_below,_by_their_numbers_in_this_cell,_xyz_in_Å": "H 171: 0.00 0.00 0.00; Ga 30: 0.07 0.52 1.47; Zn 55: 0.51 -2.14 -0.23; O 162: 0.42 0.27 -2.55; Zn 67: -1.45 0.58 -2.08; O 141: 1.74 -1.73 1.18; O 117: -2.68 -0.52 0.48; O 121: 1.79 1.13 1.89; O 83: -0.97 2.09 1.73; O 159: -0.61 -0.63 2.78; O 106: -1.23 -2.62 0.67; O 124: 0.55 2.86 -0.74; O 163: 0.07 -2.39 -2.03; Ga 31: 1.10 1.92 -2.22; Ga 45: -2.08 -1.49 2.00; Zn 57: -2.45 -2.17 -0.77; O 169: -2.21 2.29 -1.55; O 78: -2.39 -1.01 -2.44; In 15: 3.19 -0.35 1.72; In 11: -1.39 3.42 0.09; Ga 25: 1.29 -1.52 -3.11; O 148: 2.89 -1.90 -1.95", "about_this_form": ["This form came from a search for H on metal, which usually isn't the lowest at this charge: in r²SCAN a hydroxyl beside a metal–metal bond is often lower.", "The film doesn't go back once this defect is undone, so its changes include a lasting rearrangement."], "atoms": [{"line": "O 1s of atom 162", "is": "the most changed O within 4 Å", "neighbours_(and_how_many_O_each_metal_has)": "Ga at 1.82 Å (4 O), Zn at 1.95 Å (3 O), Ga at 2.07 Å (6 O)", "from_the_defect_Å": 2.59, "in_the_perfect_film": "Ga at 1.93 Å (4 O), Ga at 1.95 Å (4 O), Zn at 2.02 Å (4 O), Zn at 2.15 Å (4 O)", "moved_from_there_Å": 1.94, "initial-state_shift_in_r²SCAN_eV": -0.42, "of_which_the_change_from_the_perfect_film_eV": -1.23, "shift_with_the_hole_eV": {"r²SCAN": -0.47, "LAK": -0.49, "HSE06": -0.5}}, {"line": "Ga 2p of atom 30", "is": "the nearest metal to an H on metal", "neighbours": "O at 1.86, 1.87 and 1.90 Å; H at 1.56 Å; nearest metal Ga at 2.99 Å", "from_the_defect_Å": 1.56, "in_the_perfect_film": "O at 1.82, 1.85, 1.87 and 1.93 Å; nearest metal Ga at 2.88 Å", "moved_from_there_Å": 0.4, "initial-state_shift_in_r²SCAN_eV": -0.11, "of_which_the_change_from_the_perfect_film_eV": -0.11, "shift_with_the_hole_eV": {"r²SCAN": -0.18, "LAK": -0.21, "HSE06": -0.21}}], "other_atoms_within_4_Å": {"columns": "the atom (and its neighbours), its distance from the defect in Å, its initial-state shift in r²SCAN, and the change in that from the perfect film, in eV", "rows": ["Zn 55 (3 O and 1 H, was 4 O) 2.21 0.00 0.04", "Zn 67 (3 O, was 4 O) 2.60 0.33 0.23", "O 141 (InGaZn) 2.72 -0.45 -0.11", "O 117 (Ga2Zn, was Ga2Zn2) 2.77 -0.41 -0.56", "O 121 (InGa2) 2.84 0.05 0.27", "O 83 (InGa2) 2.88 0.15 0.17", "O 159 (Ga2Zn) 2.91 -0.42 -0.05", "O 106 (Ga2Zn2) 2.97 -0.34 -0.67", "O 124 (In2Ga) 3.01 -0.32 0.17", "O 163 (InGaZn) 3.14 -1.07 -0.38", "Ga 31 (4 O) 3.14 -0.37 -0.56", "Ga 45 (5 O) 3.25 -0.28 -0.36", "Zn 57 (5 O) 3.37 -0.57 -0.46", "O 169 (InGaZn) 3.54 -0.04 0.11", "O 78 (InZn3) 3.56 -0.45 -0.08", "In 15 (5 O) 3.64 -0.35 0.07", "In 11 (6 O) 3.69 0.43 0.58", "Ga 25 (6 O, was 4 O) 3.70 -0.25 0.36", "O 148 (InGaZn2, was InGaZn) 3.97 -0.49 0.13"]}, "initial-state_shifts_in_r²SCAN_of_the_cell's_99_O": {"mean_change_from_the_perfect_film_of_the_12_within_4_Å_eV": -0.19, "greatest_eV": {"here": 0.94, "at_the_same_sites_in_the_perfect_film": 0.83}, "number_over_+0.8_eV": {"here": 4, "at_the_same_sites_in_the_perfect_film": 3}}, "rough_addition_to_the_shifts_beside_the_defect_if_it_were_alone,_with_no_background_or_free_carriers,_as_a_point_charge_in_the_film's_calculated_static_permittivity_eV": -0.21, "mean_seconds_for_one_hole_on_16_vCPUs,_with_the_last_two_starting_from_r²SCAN's_orbitals": {"the start in PBEsol": 219, "r²SCAN": 339, "LAK": 385, "HSE06": 2430}, "run_times": ["r²SCAN ground state, with core levels and field gradients, in VASP, 2 runs (171 to 172 atoms): 662 to 913 s each on 16 vCPUs (AMD EPYC).", "single points with a core hole in r²SCAN, then LAK, then HSE06, in VASP, 2 runs (172 atoms): 3,348 to 3,402 s each on 16 vCPUs (AMD EPYC, Intel Xeon).", "LAK ground state, with core levels and field gradients, in VASP (172 atoms): 742 s on 16 vCPUs (Intel Xeon).", "HSE06 ground state, with core levels and field gradients, in VASP (172 atoms): 3,323 s on 16 vCPUs (Intel Xeon)."]}